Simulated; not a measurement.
{"material": "amorphous In₈₅Sn₁₀Ga₅ oxide", "family": "amorphous oxide semiconductors", "design": {"base": "In", "second": "Sn", "second_percent": 10, "third": "Ga", "third_percent": 5, "fourth": null, "fourth_percent": 0}, "nominal_atomic_percent": {"Ga": 1.96, "In": 33.33, "O": 60.78, "Sn": 3.92}, "method": "One cell of this glass, which learned potentials quenched from the melt and DFT then relaxed. One cell's values scatter about the glass's. Springs kept the hot anions from pairing. So fast a quench leaves more disorder than a real glass has, and the composition may really crystallise or unmix. VASP then calculated the cells in r²SCAN+rVV10 at one k-point, without spin. A cell counts as relaxed if no force is over 0.15 eV/Å. A learned potential proposes how the ions follow a strain or a field, and directions in which it slides are pinned. That can leave one cell's modulus a fifth too high. The moduli are Voigt's averages, an upper bound. Neighbours are counted within 1.32 times the cation's usual distance to its three nearest anions, and their means are over the cations. The mean bond length averages each kind of bond's median. The formation energy is from the elements' crystals and molecules, whose runs had their own cutoff and k-meshes, with no correction. The electrons' responses are plain r²SCAN's. The spectrum is of independent electrons on a finer mesh, with the empty bands raised by HSE06's shift. Tauc's line is fitted where α is 30,000 to 200,000 per cm, and no gap is given where it ends well below the cells' lowest transitions. The index is at 633 nm, from ε∞ in a finite field, with that spectrum's dispersion.", "check_against_measurements": {"summary": "Against measurements on dense films and bulk glasses of oxides and oxynitrides, this method's mean error, and its root-mean-square error in a change, were: density 1% low and 5% (45 cases); Young's modulus 18% low and 21% (29 cases); index 1% high and 3% (34 cases); dielectric constant κ 3% low and 37% (76 cases); Tauc gap 13% low and 23% (31 cases, and 1 with no value). Over amorphous materials of all sorts, they were 1% high and 2% for 50 bond lengths, and 1% high and 13% for 53 coordination numbers. No formation energy or thermal conductivity was compared.", "properties": {"density": {"bar": "met", "least_change_taken_as_resolved": "12%"}, "Young's modulus": {"bar": "missed, with an error in a change of 21% (23% among films), against a bar of 11% and 64% for predicting no change", "least_change_taken_as_resolved": "26%"}, "refractive index": {"bar": "missed, with an error in a change of 4.1% among films, against a bar of 3.5% and 19% for predicting no change", "least_change_taken_as_resolved": "7%"}, "dielectric constant κ": {"bar": "missed, with an error in a change of 37% (45% among films), against a bar of 15% and 90% for predicting no change", "least_change_taken_as_resolved": "57%"}, "mean bond length": {"bar": "missed, with an error in a change of 2.7% among films, against a bar of 2% and 22% for predicting no change", "least_change_taken_as_resolved": "4%"}, "mean coordination number": {"bar": "missed, with an error in a change of 13% (15% among films), against a bar of 10% and 69% for predicting no change", "least_change_taken_as_resolved": "17%"}}}, "atoms_in_the_cell": {"Ga": 2, "In": 34, "O": 62, "Sn": 4}, "density_g_per_cm3": 6.984, "youngs_modulus_gpa": 114.795, "mean_coordination": 5.875, "mean_bond_length_angstrom": 2.152, "formation_energy_ev_per_atom": -1.801, "bulk_modulus_gpa": 112.529, "shear_modulus_gpa": 43.157, "failures": [], "structure_from_the_learned_potential": {"cubic_cell_side_angstrom": 10.974, "positions_angstrom": {"Ga": [[1.233, 7.143, 2.333], [9.977, 5.459, 7.361]], "In": [[10.241, 2.127, 9.021], [2.534, 3.761, 3.002], [4.812, 4.042, 10.832], [1.28, 10.039, 10.233], [10.581, 4.361, 0.964], [1.488, 2.161, 5.895], [7.241, 4.379, 2.655], [2.773, 7.231, 10.613], [5.032, 9.836, 10.087], [6.339, 1.915, 8.763], [5.111, 0.156, 6.261], [10.491, 7.191, 9.807], [7.979, 10.505, 4.393], [8.64, 7.29, 2.197], [8.125, 2.654, 6.031], [3.148, 1.27, 8.638], [10.804, 10.453, 7.305], [5.076, 8.14, 5.481], [4.371, 6.301, 3.034], [1.605, 4.428, 8.953], [10.423, 8.182, 5.103], [2.514, 8.707, 7.513], [8.022, 4.478, 9.813], [7.925, 1.633, 0.797], [6.359, 7.036, 0.254], [10.485, 1.798, 3.257], [2.203, 1.573, 0.674], [10.56, 9.798, 2.009], [4.993, 1.435, 2.548], [7.932, 8.461, 7.245], [4.826, 6.204, 8.194], [7.169, 5.705, 5.701], [2.35, 10.041, 4.173], [4.729, 3.361, 5.729]], "O": [[5.138, 0.134, 8.421], [1.019, 9.142, 6.059], [3.681, 9.687, 5.865], [0.754, 6.186, 7.438], [6.079, 5.595, 9.795], [6.0, 10.738, 3.673], [1.068, 0.774, 4.299], [8.955, 1.344, 4.709], [0.956, 2.908, 1.82], [6.303, 7.231, 7.052], [6.619, 9.64, 5.969], [5.724, 10.862, 0.901], [4.024, 8.182, 8.983], [0.585, 6.361, 4.685], [6.702, 3.043, 10.609], [1.538, 2.379, 9.718], [3.964, 8.33, 3.518], [0.873, 8.705, 3.356], [9.417, 3.015, 10.836], [9.253, 9.755, 6.06], [9.223, 0.483, 2.082], [7.712, 0.575, 9.982], [9.509, 8.767, 8.58], [3.916, 2.494, 4.02], [8.161, 5.687, 0.832], [3.369, 5.059, 4.536], [6.8, 2.397, 2.313], [0.772, 3.62, 4.431], [5.904, 6.661, 4.355], [5.621, 4.694, 6.99], [0.816, 0.08, 1.005], [2.537, 5.854, 2.061], [0.626, 5.586, 10.587], [3.349, 5.422, 9.709], [8.958, 6.067, 8.859], [10.62, 6.128, 2.286], [4.48, 8.169, 0.636], [10.339, 0.016, 9.508], [3.17, 0.045, 10.466], [1.809, 10.615, 8.191], [5.505, 5.264, 1.615], [10.84, 1.529, 7.046], [9.354, 4.396, 5.893], [8.18, 2.842, 8.184], [3.741, 2.849, 1.303], [3.412, 6.97, 6.592], [6.757, 8.183, 1.954], [1.281, 8.182, 9.238], [9.053, 6.915, 6.247], [9.555, 8.601, 0.452], [3.429, 1.56, 6.531], [2.357, 3.944, 6.927], [8.397, 5.901, 3.761], [4.448, 2.802, 9.165], [9.189, 8.91, 3.46], [6.937, 8.729, 9.84], [3.509, 10.828, 2.57], [9.446, 3.63, 2.732], [1.356, 8.19, 0.813], [6.221, 1.85, 6.506], [6.795, 3.859, 4.717], [10.642, 4.028, 8.383]], "Sn": [[8.641, 9.83, 10.059], [10.181, 4.958, 4.104], [5.114, 9.466, 2.24], [2.026, 5.654, 5.94]]}}, "structure_relaxed_by_dft": {"cubic_cell_side_angstrom": 10.942, "positions_angstrom": {"Ga": [[1.23, 7.133, 2.386], [9.959, 5.438, 7.334]], "In": [[10.205, 2.122, 9.009], [2.553, 3.781, 2.99], [4.795, 4.025, 10.795], [1.273, 10.004, 10.227], [10.556, 4.342, 0.95], [1.473, 2.167, 5.873], [7.228, 4.358, 2.651], [2.737, 7.181, 10.629], [5.009, 9.8, 10.042], [6.311, 1.919, 8.706], [5.084, 0.151, 6.231], [10.446, 7.161, 9.8], [7.943, 10.452, 4.379], [8.602, 7.261, 2.197], [8.116, 2.636, 5.993], [3.126, 1.25, 8.62], [10.766, 10.424, 7.301], [5.041, 8.105, 5.47], [4.387, 6.314, 3.005], [1.636, 4.397, 8.929], [10.392, 8.17, 5.101], [2.484, 8.647, 7.496], [7.992, 4.458, 9.786], [7.83, 1.578, 0.771], [6.332, 7.015, 0.244], [10.417, 1.731, 3.16], [2.217, 1.554, 0.712], [10.534, 9.732, 1.988], [4.973, 1.451, 2.58], [7.895, 8.433, 7.234], [4.801, 6.181, 8.168], [7.149, 5.687, 5.682], [2.339, 10.044, 4.175], [4.699, 3.354, 5.744]], "O": [[5.111, 0.132, 8.386], [1.012, 9.136, 6.048], [3.65, 9.654, 5.856], [0.765, 6.175, 7.364], [6.069, 5.573, 9.757], [5.958, 10.71, 3.678], [1.038, 0.807, 4.264], [8.918, 1.328, 4.648], [0.96, 2.904, 1.854], [6.274, 7.206, 7.037], [6.586, 9.604, 5.953], [5.738, 10.848, 0.885], [4.001, 8.141, 8.964], [0.617, 6.402, 4.608], [6.664, 3.02, 10.571], [1.531, 2.362, 9.72], [3.936, 8.323, 3.502], [0.876, 8.721, 3.369], [9.375, 2.991, 10.819], [9.212, 9.739, 6.051], [9.143, 0.42, 2.021], [7.678, 0.569, 9.884], [9.479, 8.743, 8.553], [3.874, 2.479, 4.04], [8.152, 5.657, 0.821], [3.428, 5.073, 4.497], [6.778, 2.385, 2.313], [0.895, 3.77, 4.511], [5.932, 6.679, 4.317], [5.63, 4.668, 6.992], [0.785, 0.113, 1.024], [2.546, 5.865, 2.02], [0.652, 5.568, 10.554], [3.352, 5.399, 9.702], [8.939, 6.043, 8.834], [10.589, 6.109, 2.261], [4.456, 8.145, 0.644], [10.305, 0.012, 9.508], [3.167, 0.029, 10.459], [1.798, 10.566, 8.189], [5.502, 5.254, 1.597], [10.795, 1.531, 7.028], [9.358, 4.367, 5.862], [8.167, 2.852, 8.148], [3.74, 2.858, 1.319], [3.397, 6.929, 6.555], [6.739, 8.184, 1.935], [1.271, 8.132, 9.234], [9.026, 6.892, 6.23], [9.509, 8.549, 0.447], [3.397, 1.531, 6.51], [2.424, 3.934, 6.917], [8.384, 5.875, 3.754], [4.418, 2.795, 9.124], [9.156, 8.873, 3.453], [6.913, 8.694, 9.803], [3.477, 10.827, 2.543], [9.446, 3.601, 2.747], [1.324, 8.199, 0.847], [6.211, 1.836, 6.475], [6.765, 3.841, 4.699], [10.646, 4.011, 8.353]], "Sn": [[8.61, 9.798, 10.036], [10.177, 4.956, 4.085], [5.092, 9.457, 2.224], [2.018, 5.595, 5.869]]}}, "run_times": ["melt and quench on the learned potential PET-MAD-S 1.6 (with VASP's single points, to correct its pressure), 6 runs (102 atoms): 2,835 to 7,927 s each on 16 vCPUs (AMD EPYC, Intel Xeon).", "r²SCAN+rVV10 relaxation in VASP, 6 runs (102 atoms): 1,219 to 5,277 s each on 16 vCPUs (AMD EPYC, Intel Xeon).", "r²SCAN response to a field in VASP, 4 runs (102 atoms): 1,900 to 4,615 s each on 16 vCPUs (AMD EPYC, Intel Xeon).", "r²SCAN+rVV10 force constants in VASP, 4 runs (102 atoms): 1,830 to 2,635 s each on 16 vCPUs (AMD EPYC).", "r²SCAN+rVV10 elastic constants in VASP, 6 runs (102 atoms): 2,297 to 4,413 s each on 16 vCPUs (AMD EPYC, Intel Xeon).", "HSE06 levels in VASP, 4 runs (102 atoms): 269 to 602 s each on 16 vCPUs (AMD EPYC, Intel Xeon).", "r²SCAN optical spectrum in VASP, 4 runs (102 atoms): 2,087 to 2,224 s each on 16 vCPUs (AMD EPYC)."]}